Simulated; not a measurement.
{"material": "amorphous Hf₇₇La₁₈Ba₅ oxide", "nominal_atomic_percent": {"Ba": 1.75, "Hf": 26.92, "La": 6.29, "O": 65.03}, "how_its_cells_were_made": "The learned potential PET-MAD-S 1.6 cooled 6 melts of about 100 atoms (starting temperature 4100 to 4500 K) at 91 to 99 K/ps, with its pressure corrected to DFT's, to 45% of their starting temperature, and then to 300 K in a few ps. VASP, in r²SCAN+rVV10 without spin, then relaxed each glass's atoms and volume at 0 K. Springs kept the hot anions from pairing. So fast a quench leaves more disorder than a real glass has, and the composition may really crystallise or unmix.", "cell": "Number 3 of 6. One cell's values scatter about the glass's.", "atoms_in_the_cell": {"Ba": 2, "Hf": 27, "La": 6, "O": 65}, "structure": {"method": "A learned potential's quench, last relaxed in r²SCAN+rVV10 by our DFT code.", "cubic_cell_side_angstrom": 11.121, "positions_angstrom": {"Ba": [[4.93, 8.63, 5.73], [9.34, 2.62, 2.86]], "Hf": [[7.19, 10.8, 3.58], [1.24, 8.77, 4.73], [2.93, 5.69, 4.0], [6.55, 0.75, 10.69], [5.2, 2.51, 3.6], [4.21, 0.56, 8.28], [6.54, 9.08, 0.85], [6.8, 4.34, 0.95], [7.48, 7.01, 3.09], [2.09, 3.03, 2.2], [3.22, 9.5, 10.92], [0.5, 0.3, 0.48], [2.52, 6.62, 7.76], [2.32, 1.11, 5.68], [9.45, 2.69, 9.86], [4.39, 6.54, 1.36], [8.1, 10.34, 8.47], [4.23, 2.93, 10.74], [10.03, 5.28, 8.13], [3.57, 10.88, 2.73], [10.68, 5.76, 3.25], [9.9, 8.99, 2.22], [9.51, 5.58, 0.29], [8.59, 7.97, 5.97], [10.76, 8.4, 10.26], [0.44, 3.79, 5.73], [4.31, 3.96, 6.51]], "La": [[7.38, 2.38, 6.89], [9.94, 0.03, 5.23], [6.49, 6.44, 8.74], [1.62, 5.67, 11.04], [1.52, 2.94, 8.78], [1.18, 9.84, 7.91]], "O": [[3.98, 0.13, 6.32], [0.56, 1.76, 1.88], [5.28, 0.44, 3.55], [6.98, 9.87, 10.17], [10.75, 4.45, 10.0], [0.62, 5.51, 7.04], [1.24, 9.85, 10.36], [8.72, 6.33, 7.14], [0.28, 1.91, 5.14], [4.5, 0.84, 10.46], [6.13, 5.86, 2.18], [10.76, 7.3, 0.96], [7.45, 8.67, 7.56], [2.88, 5.14, 1.94], [10.5, 8.8, 5.87], [2.85, 7.64, 0.44], [6.75, 3.19, 2.65], [4.24, 4.15, 4.3], [4.42, 7.15, 8.05], [0.04, 4.74, 1.59], [7.81, 9.73, 5.16], [5.91, 4.57, 7.41], [2.26, 3.19, 0.07], [2.21, 8.24, 6.48], [1.15, 6.84, 4.0], [2.09, 0.87, 7.88], [10.02, 4.57, 4.65], [7.6, 5.67, 10.81], [4.58, 9.78, 1.3], [8.22, 8.05, 1.31], [8.37, 1.03, 9.85], [7.1, 7.0, 5.01], [0.02, 1.52, 10.12], [4.05, 2.66, 8.63], [3.0, 9.6, 4.03], [0.43, 9.58, 3.08], [5.48, 7.64, 0.0], [1.39, 4.19, 3.84], [2.39, 11.0, 1.08], [9.47, 7.5, 3.71], [9.11, 10.69, 2.94], [2.84, 1.54, 3.71], [6.29, 2.73, 10.91], [7.81, 1.35, 4.61], [6.93, 0.03, 1.38], [1.19, 7.55, 9.15], [6.52, 8.86, 2.97], [8.86, 0.54, 7.19], [8.8, 3.49, 0.44], [2.63, 5.05, 9.03], [10.19, 10.0, 0.49], [5.36, 2.44, 5.71], [10.63, 3.26, 7.49], [3.26, 5.7, 6.03], [9.93, 9.54, 8.86], [4.05, 7.11, 3.28], [4.88, 4.83, 0.13], [6.27, 0.58, 8.32], [1.14, 10.64, 5.69], [2.35, 3.08, 6.38], [9.74, 6.74, 9.68], [4.09, 2.5, 1.77], [8.74, 5.47, 2.25], [8.47, 3.88, 8.59], [3.59, 9.89, 8.99]]}}, "density": {"method": "The volume that VASP's r²SCAN+rVV10 gave after the learned potential's quench.", "known_error": "It was 4% from the measured density (root mean square) in 45 oxide glasses and dense films.", "g_per_cm3": 8.41}, "thermal_conductivity": {"method": "Calculated by the harmonic theory of Allen and Feldman, in r²SCAN+rVV10 without spin, by our plane-wave PAW DFT code. That relaxed the cell's atoms again at its volume, to 0.003 eV/Å, and found its force constants by perturbation theory, at 500 eV and Γ. They were interpolated to 4×4×4 wavevectors, with the long-ranged forces of the Born charges. A mode's diffusivity sums its couplings to the others by the heat flux, and we gave that sum's delta function a Gaussian's standard deviation of 1 meV, which is four spacings of the lower half of the modes. The modes have Bose–Einstein statistics, and the structure is frozen at every temperature. Anharmonicity, the long free paths of sound waves, any electrons' heat and a film's interfaces are left out.", "known_error": "It usually reads low, and it failed its check on films. For about 55 bulk oxide glasses at room temperature, it gave a median 0.8 of the measured value, and 0.65 to 1.1 for eight in ten. About a quarter of those were measured as diffusivities, which we multiplied by our own heat capacities. For 19 oxide and nitride films the median was 0.8 too, but that range was 0.5 to 1.6, and it predicted the changes between one laboratory's films no better than assuming none. In–Zn and In–Ga–Zn oxides read 0.45 to 0.75, and no oxide of Hf or Zr could be checked. Other temperatures are nearly unchecked, and the cold values can be much lower still, as Si₃N₄'s was at 100 K.", "at_300_k_w_per_m_k": 0.723, "along_x_y_and_z_at_300_k_w_per_m_k": [0.702, 0.714, 0.753], "by_temperature_w_per_m_k": {"100 K": 0.378, "150 K": 0.509, "200 K": 0.606, "250 K": 0.675, "300 K": 0.723, "400 K": 0.782, "500 K": 0.814, "600 K": 0.833}}, "dielectric_response": {"method": "Perturbation theory in r²SCAN+rVV10 by our DFT code, on a shifted 2×2×2 mesh, with the ions' part from the harmonic modes at Γ. One soft mode can dominate that part in a cell.", "known_error": "These weren't themselves checked against measurements. In 356 oxide cells both constants were a median 2% above those of a method in VASP, whose static constant erred by about 25% against measured oxides. That one was 1.6 to 1.8 times too high for five of nine films with much La or Zr, and only 0.4 to 0.6 of the four highest measured constants, those of Nb₂O₅, SrTa₂O₆, LaLuO₃ and a bismuth borate.", "electronic_dielectric_constant": 4.18, "static_dielectric_constant": 20.2, "mean_born_charges_e": {"Ba": 2.84, "Hf": 4.88, "La": 4.2, "O": -2.5}}, "run_times": ["r²SCAN+rVV10 relaxation, perturbation theory with a field and Allen–Feldman sums in our DFT code (100 atoms): 940 s on 16 vCPUs (AMD EPYC)."]}